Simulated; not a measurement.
{"material": "amorphous In₄₄Ga₂₈Zn₂₈ oxide", "nominal_atomic_percent": {"Ga": 11.86, "In": 18.64, "O": 57.63, "Zn": 11.86}, "how_its_cells_were_made": "The learned potential PET-MAD-S 1.6 cooled 6 melts of about 98 atoms (starting temperature 3100 to 3800 K) at 71 to 210 K/ps, with its pressure corrected to DFT's, to 45% of their starting temperature, and then to 300 K in a few ps. VASP, in r²SCAN+rVV10 without spin, then relaxed each glass's atoms and volume at 0 K. Springs kept the hot anions from pairing. So fast a quench leaves more disorder than a real glass has, and the composition may really crystallise or unmix.", "cells": 6, "density": {"method": "The volume that VASP's r²SCAN+rVV10 gave after the learned potential's quench.", "known_error": "It was 4% from the measured density (root mean square) in 45 oxide glasses and dense films.", "g_per_cm3": 6.14}, "thermal_conductivity": {"method": "Calculated by the harmonic theory of Allen and Feldman, in r²SCAN+rVV10 without spin, by our plane-wave PAW DFT code. That relaxed each cell's atoms again at its volume, to 0.003 eV/Å, and found its force constants by perturbation theory, at 500 eV and Γ. They were interpolated to 4×4×4 wavevectors, with the long-ranged forces of the Born charges. A mode's diffusivity sums its couplings to the others by the heat flux, and we gave that sum's delta function a Gaussian's standard deviation of 0.97 to 1 meV, which is four spacings of the lower half of the modes. The modes have Bose–Einstein statistics, and the structure is frozen at every temperature. Anharmonicity, the long free paths of sound waves, any electrons' heat and a film's interfaces are left out.", "known_error": "It usually reads low, and it failed its check on films. For about 55 bulk oxide glasses at room temperature, it gave a median 0.8 of the measured value, and 0.65 to 1.1 for eight in ten. About a quarter of those were measured as diffusivities, which we multiplied by our own heat capacities. For 19 oxide and nitride films the median was 0.8 too, but that range was 0.5 to 1.6, and it predicted the changes between one laboratory's films no better than assuming none. In–Zn and In–Ga–Zn oxides read 0.45 to 0.75, and no oxide of Hf or Zr could be checked. Other temperatures are nearly unchecked, and the cold values can be much lower still, as Si₃N₄'s was at 100 K.", "numerical_tests": "In tests on three to fourteen oxide cells each, other k-points, a higher cutoff or HSE06 moved the value at 300 K by under 2%. Twice the atoms moved Al₂O₃'s by 2%, and SiO₂'s by −1 ± 8%. VASP's force constants, with our own sum, agreed within 3% in two cells.", "at_300_k_w_per_m_k": 0.793, "its_standard_error_over_the_cells": 0.01, "by_cell_at_300_k_w_per_m_k": {"1": 0.816, "2": 0.761, "3": 0.773, "4": 0.809, "5": 0.826, "6": 0.771}, "thermal_diffusivity_at_300_k_mm2_per_s": 0.308, "by_temperature_w_per_m_k": {"100 K": 0.456, "150 K": 0.594, "200 K": 0.686, "250 K": 0.749, "300 K": 0.793, "400 K": 0.845, "500 K": 0.873, "600 K": 0.89}}, "minimum_thermal_conductivity": {"method": "Cahill and Pohl's formula, for comparison, with the speeds of sound from Voigt's averages of VASP's r²SCAN+rVV10 elastic constants. For those a learned potential proposed how the ions follow a strain.", "known_error": "For about 75 oxides and nitrides, the value at 300 K was a median 1.0 times the measured one, and 0.7 to 1.6 for eight in ten. Such cells' Young's moduli average about a fifth under the measured ones, so the speeds are probably a tenth low.", "longitudinal_and_transverse_speeds_km_per_s": [5.02, 2.49], "at_300_k_w_per_m_k": 0.92, "at_high_temperature_w_per_m_k": 1.0}, "thermodynamics": {"method": "Our harmonic sums over the same r²SCAN+rVV10 modes of our DFT code, at constant volume.", "known_error": "They weren't checked against measurements. They leave out anharmonicity, expansion, the glass transition and the configurational entropy.", "heat_capacity_j_per_g_k": {"100 K": 0.191, "150 K": 0.275, "200 K": 0.339, "250 K": 0.386, "300 K": 0.419, "400 K": 0.461, "500 K": 0.485, "600 K": 0.499}, "vibrational_entropy_at_300_k_j_per_k_and_mole_of_atoms": 22.0, "zero_point_energy_mev_per_atom": 62.3}, "vibrations": {"method": "Our sums over the same harmonic r²SCAN+rVV10 modes and Allen–Feldman diffusivities of our DFT code, with the cells pooled. A participation ratio is 1 where all atoms share a mode's energy equally.", "known_error": "They weren't checked against measurements. In four cells of various glasses, VASP's wavenumbers agreed within about 5 cm⁻¹ (root mean square). So small a cell describes the lowest band poorly, and overstates a localised mode's participation ratio.", "columns": ["per cent of the modes", "their mean diffusivity in mm²/s", "per cent of the conductivity at 300 K", "their mean participation ratio at Γ", "per cent of the infrared intensity at Γ, by the Born charges of every cell"], "by_wavenumber_per_cm": {"0 to 50": [1.9, 0.822, 6.5, 0.18, 0.2], "50 to 100": [9.4, 0.451, 17.3, 0.29, 1.3], "100 to 150": [12.6, 0.398, 20.2, 0.33, 2.5], "150 to 200": [10.0, 0.372, 14.6, 0.38, 3.7], "200 to 250": [9.0, 0.289, 9.8, 0.39, 6.0], "250 to 300": [7.5, 0.211, 5.7, 0.36, 7.1], "300 to 350": [6.5, 0.211, 4.6, 0.32, 10.4], "350 to 400": [6.0, 0.22, 4.2, 0.25, 13.1], "400 to 450": [5.8, 0.241, 4.2, 0.24, 15.4], "450 to 500": [5.8, 0.235, 3.7, 0.23, 11.3], "500 to 550": [6.0, 0.216, 3.2, 0.23, 8.4], "550 to 600": [5.9, 0.2, 2.7, 0.21, 8.0], "600 to 650": [5.1, 0.174, 1.8, 0.19, 5.2], "650 to 700": [4.8, 0.134, 1.2, 0.14, 4.2], "700 to 750": [2.9, 0.071, 0.3, 0.07, 2.3], "750 to 800": [0.7, 0.021, 0.0, 0.03, 0.7], "800 to 850": [0.2, 0.01, 0.0, 0.02, 0.2]}}, "dielectric_response": {"method": "Perturbation theory in r²SCAN+rVV10 by our DFT code, on a shifted 2×2×2 mesh, with the ions' part from the harmonic modes at Γ. One soft mode can dominate that part in a cell, so these are medians over every cell.", "known_error": "These weren't themselves checked against measurements. In 356 oxide cells both constants were a median 2% above those of a method in VASP, whose static constant erred by about 25% against measured oxides. That one was 1.6 to 1.8 times too high for five of nine films with much La or Zr, and only 0.4 to 0.6 of the four highest measured constants, those of Nb₂O₅, SrTa₂O₆, LaLuO₃ and a bismuth borate.", "electronic_dielectric_constant": 4.21, "static_dielectric_constant": 14.4, "mean_born_charges_e": {"Ga": 2.92, "In": 3.24, "O": -2.09, "Zn": 2.12}}, "notes_on_the_results": {"remarks": ["1 of the 6 melts showed Bragg peaks at first, and ended amorphous only when cooled again, faster."]}, "run_times": ["r²SCAN+rVV10 relaxation, perturbation theory with a field and Allen–Feldman sums in our DFT code, 6 runs (97 to 99 atoms): 567 to 811 s each on 16 vCPUs (AMD EPYC, Intel Xeon)."]}